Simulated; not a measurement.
{"formula": "TiPd6In", "space_group": "P4/mmm", "property": "surface energy and work function", "of": {"face": "(1 0 0)", "terminations": ["TiPd2In, with 4 Pd at 1.97 Å beneath it as cut", "4 Pd, with TiPd2In at 1.98 Å beneath it as cut"]}, "method": {"name": "r²SCAN on a slab", "program": "dft", "known_error": "In our r²SCAN tests, work functions were 0.2 eV too low on average and up to 0.7 (37 faces of 16 crystals), and five elements' mean surface energies within 21% of measurement; compounds' are untested."}, "notes": ["The surface stress is rough: in our test on one face of a metal, it went from 0.8 to 1.9 N/m with the mesh and the thickness.", "The slab's two sides differ, so its energy and stress are their means, and any pair of numbers is in the order of the terminations.", "The slab is bare and stoichiometric. A learned potential (PET-OMat) chose its cut and starting positions, from which r²SCAN relaxed it, with its middle held. A reconstruction may have been missed, and no other thickness was tried."], "structure": {"cell": {"a": 3.949, "c": 7.884}, "sites": [["Ti", "1a", 0, 0, 0], ["Pd", "1c", 0.5, 0.5, 0], ["Pd", "1d", 0.5, 0.5, 0.5], ["Pd", "4i", 0, 0.5, 0.239], ["In", "1b", 0, 0, 0.5]], "relaxed_in": "r²SCAN", "starting_structure": "a calculated one from the Alexandria database", "slab": {"atoms": 24, "thickness_A": 11.8, "surface_cell": {"a": 3.95, "b": 7.88, "gamma": 90.0}}}, "values": {"mean_surface_energy_J_per_m2": 1.8, "work_function_eV": [4.38, 4.75], "mean_tensile_surface_stress_averaged_over_directions_N_per_m": 1.8, "outer_atoms_move_out_from_slab_middle_A": [{"Ti": -0.26, "Pd": 0.03, "In": 0.07}, {"Pd": -0.07}]}, "ground_state": {"method": "r²SCAN", "program": "dft", "energy_above_hull_meV_per_atom": 0, "magnetic_order": "none"}, "notes_on_the_results": {"notes": ["The cut breaks 25.7 Pd–Pd (2.73 to 2.85 Å), 12.8 Pd–In (2.79 to 2.85 Å) and 12.8 Ti–Pd (2.73 to 2.79 Å) bonds per nm², for the two new faces together."]}, "run_times": {"this_property": ["The learned potential PET-OMat, first guess at the structure, which DFT may not use (8 atoms): 14 s on 4 vCPUs (Intel Xeon).", "The learned potential PET-OMat, screening and relaxations of candidate slabs, 3 runs (at most 112 atoms): from 18 s (1 face) to 2.9 min (13 faces) on 16 vCPUs (AMD EPYC), summing to 4.0 min.", "r²SCAN relaxation in a fixed cell, 5 runs (cell with vacuum): from 17 s (16 atoms, 100 k-points, 4 steps) to 74 s (48 atoms, 25 k-points, 5 steps) on 16 vCPUs, summing to 3.8 min.", "r²SCAN single point, 4 runs: from 35 s (8 atoms, 1,764 k-points) to 95 s (8 atoms, 1,862 k-points) on 4 vCPUs (Intel Xeon), summing to 4.5 min.", "r²SCAN single point, 5 runs: from 29 s (16 atoms, 931 k-points) to 3.2 min (48 atoms, 49 k-points, cell with vacuum) on 16 vCPUs, summing to 7.1 min.", "Together these used 4.3 vCPU-hours.", "These runs were for 5 cuts of its faces together."]}}